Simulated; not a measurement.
{"formula": "CaYAgTe2Se", "space_group": "Cmcm", "property": "spin–orbit splittings at the band edges", "method": {"name": "r²SCAN with spin–orbit coupling", "program": "dft", "known_error": "In our tests on 11 semiconductors with no atom heavier than tellurium, r²SCAN's split-off energies were typically 5% under the measured ones (in Carrier and Wei, arXiv:cond-mat/0403409), while its gaps are usually too narrow, and its spin splittings have had only one test against measurement (Sakano et al., arXiv:1205.3005)."}, "notes": ["The bands, and so the gap, were made self-consistent with spin–orbit coupling, with no atom moved.", "The crystal has an inversion, which with time reversal keeps every level twofold, so no band's spins are split.", "Coordinates of k are in the reciprocal axes of the conventional cell.", "The remaining notes are on the crystal's structure and ground state.", "r²SCAN+rVV10 puts Cu's and Ag's filled d levels too high, so such a compound's gap is typically 0.6 to 1.1 eV too narrow, and can close.", "With spin–orbit coupling a gap in r²SCAN+rVV10 is usually too narrow, so it needn't be nearer the real one than the gap without."], "caution": "Some of these results are doubtful; see the notes after them.", "values": {"r²SCAN_gap_without_the_coupling_eV": 1.14, "r²SCAN_gap_with_the_coupling_eV": 1.0, "valence_top_at": "Γ", "conduction_bottom_at": "zone-boundary point k = (0, 1, 0)", "valence_spin_splitting_meV": 0, "valence_spin_splitting_coefficient_α_eV_Å": 0, "conduction_spin_splitting_meV": 0, "conduction_spin_splitting_coefficient_α_eV_Å": 0}, "structure": {"cell": {"a": 4.286, "b": 14.223, "c": 10.714}, "sites": [["Ag", "4c", 0, 0.4799, 0.25], ["Ca", "4c", 0, 0.7391, 0.25], ["Y", "4a", 0, 0, 0], ["Te", "8f", 0, 0.3504, 0.0591], ["Se", "4c", 0, 0.0901, 0.25]], "relaxed_in": "r²SCAN+rVV10", "starting_structure": "a calculated one from the Open Quantum Materials Database"}, "ground_state": {"method": "r²SCAN+rVV10", "program": "dft", "energy_above_hull_meV_per_atom": 60, "magnetic_order": "none"}, "notes_on_the_results": {"notes": ["Without the coupling, the valence edge at Γ has three levels within 247 meV. With it, the second pair of levels there lies 107 meV lower than the first, and the third 401 meV lower. The closest fit to one threefold level has a split-off energy of 293 meV. That doesn't count as a value, since without the coupling another level lies only 89 meV beyond them, and may be among those pairs.", "Without the coupling, the conduction edge isn't a threefold level that lies clear of the other bands, so it gets no split-off energy."]}, "run_times": {"this_property": ["r²SCAN single point, 2 runs (12 atoms): 12 s (48 k-points) and 25 s (144 k-points) on 4 vCPUs (AMD EPYC).", "r²SCAN single point with band energies (12 atoms, 48 k-points, bands at 52 k-points): 9 s on 16 vCPUs (AMD EPYC).", "r²SCAN single point with band energies (12 atoms, 48 k-points, bands at 13 k-points): 17 s on 4 vCPUs (AMD EPYC).", "r²SCAN+SOC single point with band energies (12 atoms, 48 k-points, with a search for the band edges over many further k-points): 23 s on 16 vCPUs (AMD EPYC).", "Together these used 12 vCPU-minutes."]}}